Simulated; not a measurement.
{"formula": "C14H12F2O8Zn", "space_group": "C2/c", "property": "orbital make-up of the electronic states", "method": {"name": "r²SCAN+rVV10, with Löwdin's projections of the states", "program": "our DFT code", "known_error": "In our tests on 61 crystals, our DFT code and VASP agreed within 0.05 eV on a centre and 1 point on a share nine times in ten, but another choice of orbitals often changes a share by 10 to 60% of itself, and typically moves a centre by 0.1 eV, or by 0.3 for an early metal's d and 0.7 for a metal's p."}, "notes": ["Our DFT code projects the states on free atoms' orbitals, made orthogonal by Löwdin's method, and our own script averages over energy, so counts and shares are approximate.", "A shell's centre is the mean energy of the middle 80% of its filled states, over all its element's atoms, and its marks are the means around their 10% and 90% points. Its count includes its share of the bonds, so a formally empty shell has one too.", "In our tests against measurement (in arXiv:1505.05245 and arXiv:2007.11150), r²SCAN put the d states of Zn and Cd 1.6 to 3.2 eV too high.", "Energies are from the valence-band top, and states are counted down to −12 eV, or −17 for Zn 3d. A shell may have gaps between its marks, so its centre is a mean and needn't be a level. Weight in a distant band can pull a mark far out, and the centre too.", "The shares of the highest filled and the lowest empty state are means over any states that are degenerate with them. Those within 0.3 eV can differ, since a flatter band nearby can outweigh that state.", "The rest of the states lies in shells that aren't named, such as most elements' outer s, or in no orbital, as between the atoms. Most metals' empty p shells aren't projected on, so their neighbours' counts and shares take in part of that weight.", "The remaining notes are on the crystal's structure and ground state.", "In a crystal of molecules, the gap in r²SCAN+rVV10 was typically 35 to 45% narrower than by G₀W₀ in our tests."], "caution": "Some of these results are doubtful; see the notes after them.", "values": {"filled_shells": {"Zn 3d": {"electrons_per_atom": 9.9, "centre_eV": -4.99, "lower_mark_eV": -6.7, "upper_mark_eV": -3.0}, "H 1s": {"electrons_per_atom": 0.5, "centre_eV": -6.88, "lower_mark_eV": -10.1, "upper_mark_eV": -3.7}, "C 2p": {"electrons_per_atom": 2.6, "centre_eV": -5.22, "lower_mark_eV": -10.0, "upper_mark_eV": -0.9}, "O 2p": {"electrons_per_atom": 4.8, "centre_eV": -4.53, "lower_mark_eV": -8.8, "upper_mark_eV": -1.5}, "F 2p": {"electrons_per_atom": 5.3, "centre_eV": -5.81, "lower_mark_eV": -9.1, "upper_mark_eV": -3.1}}, "shares_within_0.3_eV_of_the_valence_band_top_percent": {"C 2p": 71, "O 2p": 21, "F 2p": 7, "the rest": 1}, "shares_within_0.3_eV_of_the_conduction_band_bottom_percent": {"C 2p": 78, "O 2p": 17, "H 1s": 1, "the rest": 5}, "shares_of_the_highest_filled_state_percent": {"C 2p": 71, "O 2p": 23, "F 2p": 5, "the rest": 1}, "shares_of_the_lowest_empty_state_percent": {"C 2p": 79, "O 2p": 14, "H 1s": 1, "the rest": 5}}, "structure": {"cell": {"a": 15.206, "b": 5.202, "c": 17.397, "beta": 92.78}, "sites": [["Zn", "4e", 0, 0.0268, 0.25], ["H", "8f", 0.023, 0.2672, 0.5423], ["H", "8f", 0.0662, 0.3632, 0.8338], ["H", "8f", 0.146, 0.1837, 0.8048], ["H", "8f", 0.1656, 0.276, 0.3593], ["H", "8f", 0.1979, 0.2897, 0.2115], ["H", "8f", 0.2238, 0.4052, 0.9554], ["C", "8f", 0.0612, 0.376, 0.1511], ["C", "8f", 0.0905, 0.2567, 0.5647], ["C", "8f", 0.1224, 0.4342, 0.6199], ["C", "8f", 0.1465, 0.0707, 0.5397], ["C", "8f", 0.2109, 0.4198, 0.6469], ["C", "8f", 0.2341, 0.2714, 0.3796], ["C", "8f", 0.2336, 0.0518, 0.5667], ["O", "8f", 0.0189, 0.3764, 0.3678], ["O", "8f", 0.0826, 0.2186, 0.8007], ["O", "8f", 0.0941, 0.2132, 0.201], ["O", "8f", 0.2458, 0.4127, 0.1998], ["F", "8f", 0.1164, 0.1001, 0.9857]], "relaxed_in": "r²SCAN+rVV10", "starting_structure": "a measured one from the Crystallography Open Database"}, "ground_state": {"method": "r²SCAN+rVV10", "program": "our DFT code", "energy_above_hull_meV_per_atom": 197, "magnetic_order": "none"}, "notes_on_the_results": {"notes": ["What a shell has below the lowest energy that is counted, as in the 2s bands of N, O and F, is left out, so its count can be short. That limit may run through a band here, so the marks and centres of H 1s may depend on it.", "The remaining notes are on the crystal's structure and ground state.", "Its volume ends 8% smaller than in the measured structure from which it began. The calculation leaves out thermal and zero-point expansion."]}, "run_times": {"this_property": ["Our DFT code, r²SCAN+rVV10 single point with density of states (74 atoms, 75 k-points, 484-point k-mesh for the density of states): 5.2 min on 16 vCPUs (Intel Xeon)."]}}